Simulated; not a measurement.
{"formula": "NaS2", "space_group": "I-42d", "property": "point defect", "of": {"defect": "O on S's site", "site": ["S", "16e", 0.0325, 0.2531, 0.2968]}, "method": {"name": "r²SCAN supercell at one k-point, searched from several starting structures in PBEsol, corrected for its size, and set against HSE06's band edges", "program": "VASP 6.6.1, with our DFT code for the band edges and the permittivity, and pydefect 0.10.1 for the correction"}, "notes": ["An electron that might trap itself beside it wasn't sought. Only the nearest neighbours are listed, so longer bonds may be left out.", "The remaining notes are on the crystal's structure and ground state.", "The gap in r²SCAN is typically 20 to 30% too narrow, by our tests."], "caution": "Some of these results are doubtful; see the notes after them.", "structure": {"cell": {"a": 9.622, "c": 11.714}, "sites": [["Na", "8c", 0, 0, 0.1747], ["Na", "8d", 0.2708, 0.25, 0.125], ["S", "16e", 0.0325, 0.2531, 0.2968], ["S", "16e", 0.1171, 0.6468, 0.6483]], "relaxed_in": "r²SCAN", "starting_structure": "a measured one from the Crystallography Open Database"}, "values": {"stable_charges": null, "transition_levels": null, "formation_energy_with_fermi_level_at_valence_band_top_eV": null, "formation_energy_with_fermi_level_in_mid_gap_eV": null}, "ground_state": {"method": "r²SCAN", "program": "our DFT code", "energy_above_hull_meV_per_atom": 0, "magnetic_order": "none"}, "notes_on_the_results": {"notes": ["Charges from +2 to −2 were calculated, in a supercell of 48 atoms whose images lie 9.6 Å apart. There, at one mean-value k-point, away from Γ, VASP relaxed 19 defect structures with PBEsol, and then, with r²SCAN, the best at each charge that the defect held. A relaxation stops, often at its first step in the second functional, once it is predicted to gain under 4 meV more in the first or 8 meV in the second, and that gain is counted. One that runs out of steps may have up to 50 meV left. The size correction (after Kumagai and Oba) uses a static permittivity of 8.0 to 8.7 by axis. Of two sites it is on the one that is lowest at a charge of 0, by 0.95 eV in PBEsol. Its other charges were started only there, and on another site its levels may differ.", "The band edges are HSE06's, by our DFT code, 3.1 eV apart. Aligned by the mean electrostatic potential, HSE06's valence-band top lies 0.46 eV below r²SCAN's, and its conduction-band bottom 0.33 eV above r²SCAN's, whose gap is 2.31 eV with the supercell's settings. Unless it is said below, a deep level stays put while those edges move, so its depth changes by that edge's shift.", "The defect's levels aren't settled, since at a charge of −2 the whole cell rearranged. Started from the same rearrangement, the perfect supercell gains nothing that matters in PBEsol, so the rearrangement is the defect's own, and reaches too far for this cell.", "The study goes on without counting those runs of the defect, so none of the numbers below is settled. As the Fermi level rises through the gap, the defect's charge goes from +1 to 0, then −1, then −2. (+1/0) lies 0.70 eV above the valence-band top and 2.40 eV below the conduction-band bottom: its hole traps itself on and around one S (one with 1 O and 1 S neighbours). That comes from the closed shell's own orbital, counted from the band edge, which avoids the self-interaction that spreads such a carrier. This level moves with that edge, so HSE06's shift is no part of its depth. This study doesn't try the perfect crystal, which may trap a hole as deeply by itself. (0/−1) lies 2.82 eV above the valence-band top and 0.27 eV below the conduction-band bottom. (−1/−2) lies 2.93 eV above the valence-band top and 0.16 eV below the conduction-band bottom.", "At a charge of 0, it has 1 S at 1.60 Å, where S had 1 S at 2.08 Å, and lies 0.4 Å off the site. At a charge of −1, with one unpaired electron and 92% of the atoms' spin on two S and one O, it has 1 S at 1.69 Å, where S had 1 S at 2.08 Å, and lies 0.6 Å off the site, and one S atom has moved 1.0 Å towards the defect's site. At a charge of −2, it has 5 Na at 2.22 to 2.28 Å, where S had 1 S at 2.08 Å (of which 1 S is now 3.66 Å away), and lies 0.6 Å off the site, and one S atom has moved 1.1 Å away from the defect's site. At a charge of +1 the defect has the trapped hole. 39% of its orbital is on one S, with 33% on one O and 20% in all on two more S nearby. The first S's bond to O, of 1.60 Å, shortens by 0.07 Å, and its bond to S, of 2.05 Å, lengthens by 0.02 Å. The S moves 0.21 Å relative to those neighbours. Farther out, one Na at 2.89 Å moves most, by 0.48 Å outwards.", "Formation energy, not settled: 1.16 eV with the Fermi level in mid-gap (0.46 eV at the valence-band top and 0.72 eV at the conduction-band bottom), under the conditions of growth that favour the defect most, with chemical potentials, counted from the elements at 0 K, of −2.47 eV for O and −0.11 eV for S, in equilibrium with solid Na₂S₂ from the Materials Project and solid Na₂SO₄ from the Materials Project.", "At a charge of +1 the defect can capture an electron from the conduction-band bottom, which frees 2.40 eV. Its luminescence isn't settled, since its levels aren't, so these numbers are only for information. The atoms then move, by 4.4 amu^½ Å in mass-weighted distance, and give 0.81 eV to phonons, so the emission peaks at 1.58 eV. Of that relaxation, 0.21 eV is the correction for the cell's size, mostly for the ions' polarisation beyond it. The motion and its forces are only those within the cell. By the forces that set off that motion, the phonons' mean energy is 43 meV, and so the Huang–Rhys factor is 19. That makes the band 0.44 eV wide at half its height in the cold, and 0.53 eV at 300 K. The two states' parabolas cross 0.77 eV up, which is the classical barrier to capture without light. Any error in HSE06's gap passes into these energies.", "At a charge of +1 and −2 at least one starting structure didn't settle, or rearranged the whole cell, and is left out. That near the conduction-band bottom, and at so high a charge, (−1/−2) may not lie in the gap at all, given the error of the correction for the cell's size.", "These further numbers aren't settled. Another state at a charge of −2 isn't counted, since the whole cell rearranged. If it is counted, then by r²SCAN's own states, at +2, +1, 0, −1 and −2, without the trapped one, (0/−2) lies 0.74 eV below the conduction-band bottom."], "on_the_method": {"known_error": "This sort of defect wasn't checked systematically, but donors' levels deeper than 0.1 eV were 0.4 eV from measured ones on average, and anion vacancies' 0.6 eV; formation energies were 0.5 eV off for Schottky and Frenkel pairs, nearly all in halides, and a like calculation of neutral oxygen vacancies was 0.8 eV off."}}, "run_times": {"this_property": ["Our DFT code, r²SCAN single point (24 atoms, 16 k-points): 11 s on 4 vCPUs (Intel Xeon).", "Our DFT code, HSE06 single point with band energies (24 atoms, 16 k-points, bands at 5 k-points): 3.3 min on 16 vCPUs (Intel Xeon).", "Our DFT code, r²SCAN single point with band energies (24 atoms, 45 k-points, bands at 4 k-points): 13 s on 4 vCPUs (Intel Xeon).", "Our DFT code, r²SCAN DFPT Γ-point phonons, permittivity and Born charges with their ground state (24 atoms, 3×3×3 k-mesh, further k-points of its own for the field's response): 56 s on 16 vCPUs (Intel Xeon).", "pydefect, finite-size charge corrections, 31 runs: 2 to 4 s each on 4 vCPUs (Intel Xeon), summing to 72 s.", "Its runs, timed or not, include those on the perfect crystal, and any on an element, but not those behind its hull of competing phases."]}}